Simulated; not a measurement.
{"fragment": "O", "formula": "O", "covered_by": "acac*, 3 in the cell, or 1.6 a nm²", "abbreviations": {"acac": "acetylacetonate, C5H7O2"}, "face": "Ir(211)", "about": "Part of a network of reactions for the thermal atomic layer deposition of Ir on itself. The slab was cut from the crystal at rev-vdW-DF2's lattice (a = 3.859 Å), and is 8.5 Å thick, with its lowest 50% of atoms held. It has (111) terraces three atoms wide, between (100) steps. In rev-vdW-DF2's tests of this slab with Cl, CO and an adatom, a finer k-mesh than the energies' moved an energy of adsorption by up to 0.008 eV (0.4%), a wider cell (where the site was the same) by 0.009 eV (0.5%), and more held layers by 0.02 eV (1.2%), where the percentages are of those energies' mean size.", "method": "Plane-wave PAW DFT in our DFT code. rev-vdW-DF2 made the structures and vibrations, from starts that learned potentials proposed, and r²SCAN+rVV10, optB88-vdW and RPBE are single points on those structures. optB88-vdW is close kin to rev-vdW-DF2, so their agreement shows little. RPBE has no dispersion, so it binds large fragments too weakly, to the slab and to each other. A star marks what is adsorbed. Energies are electronic, with no zero-point energy unless they say so. PET-MAD ran with D3 dispersion. The slab is Ir120, with its lowest 60 atoms held, in a cell of 1.82 nm² by 27.5 Å, with a dipole correction. Its k-mesh is 2×2 shifted for structures and 2×2 shifted for energies, which are extrapolated from a Gaussian smearing of 0.2 eV. Each energy had a search for lower electronic states. rev-vdW-DF2's also tested for a magnet, and the other methods have spin only where it found one. In a bond or a structure the slab's atoms are marked (s) and the layer's (l), and z is from the slab's highest atom under the layer alone. Atoms count as bonded within 1.22 times the sum of their covalent radii plus 0.1 Å, and hollows of different stacking aren't told apart. Wavenumbers are with the slab held still, so by the reduced mass the stretch of a bond to one of its atoms is too low, by up to about half where that atom is much the lighter. The layer is held still too, so the stretch of a heavy atom's bond to one of its light atoms can be several times too low. The layer's copies are spectators, and whatever the equation names is added to them. Every structure has that same count, which stay whole on the slab but are arranged anew, and its energy is taken against the layer alone, as its own search arranged it, which needn't be the lowest way. What is added can squeeze the spectators into the rest of a small cell, which can cost more than on a wide face at this coverage. Only a metal atom that is added, bare or in a complex, may bond to spectators, and not if one of its ligands is their like. Any other bond to one counts as another species, and so as another step. Whether such a layer would form, or last at a process's temperature, isn't tested here.", "the_layer_alone_in_rev-vdW-DF2": {"copies_by_their_bonds": {"C to 1 Ir (×2); O to 1 Ir (×2)": 2, "C to 1 Ir (×3); O to 1 Ir (×2)": 1}}, "known_errors": ["Against 9 binding energies of H, O and small molecules on Ru, Rh and Ir, derived from measurements, the mean absolute error was 0.33 eV (29% of the mean size) in rev-vdW-DF2, 0.49 (43%) in r²SCAN+rVV10, 0.33 (29%) in optB88-vdW and 0.29 (25%) in RPBE. In rev-vdW-DF2, all of them were too strong. RPBE's error is mostly that of NH₃ and two alkanes, which it binds too weakly or not at all. In rev-vdW-DF2, 7 differences between them of over 0.2 eV (0.61 on average) were 25% off, and 100% had the right sign. So rev-vdW-DF2 missed our pass mark (0.2 eV and 25%, with differences under 50% off and 85% right in sign). Trends between faces are barely tested. No measured case had a halogen, a precursor or a large ligand, or was on Mo or a compound.", "That check is of clean faces. Among spectators only two values were checked, water's binding among O on Ru and CO's barrier to burning among O on Rh (with 0.44 of a layer, against the measured 0.5), and the mean absolute error was 0.18 eV (20% of the mean size) in rev-vdW-DF2, 0.33 (37%) in r²SCAN+rVV10, 0.18 (21%) in optB88-vdW and 0.27 (30%) in RPBE. These are too few for a pass.", "A lower arrangement may exist. A fragment that is no step's reactant has seldom had such a start.", "Of 161 random states and tops on covered faces, a search twice as long from another seed found one lower by over 0.1 eV for 29 (18%), by 1.12 eV at most, and only a higher one for 25. It found one for 1 of the 2 that had none.", "In 14 random cases with no spin in the narrower cells, VASP's r²SCAN+rVV10 gave the saddles' heights over their two ends within 0.008 eV of this program's on average (1.0% of their mean size), and 0.04 eV at worst."], "search": "The learned potential PET-MAD relaxed 66 starts, and then 32 changes to the lowest. Some were set aside, as a spectator broke up (4 starts); it bonded to a spectator (2 starts). Another learned potential relaxed the lowest again. DFT relaxed 4 of the proposed structures.", "reaction": "H2O(g) → O* + H2(g)", "its_energy_eV": {"covered": {"rev-vdW-DF2": -0.14, "r²SCAN+rVV10": -0.14, "optB88-vdW": -0.2, "RPBE": 0.13, "range": "0.33 eV, 216% of their mean size (0.06 eV without RPBE)", "signs": "differ, but only by RPBE's"}, "clean": {"rev-vdW-DF2": -0.2, "r²SCAN+rVV10": -0.23, "optB88-vdW": -0.26, "RPBE": 0.08}}, "rise_from_the_clean_face_eV": {"rev-vdW-DF2": 0.06, "r²SCAN+rVV10": 0.08, "optB88-vdW": 0.05, "RPBE": 0.05, "range": "0.03 eV, of values near zero (0.03 eV without RPBE)", "signs": "agree"}, "in_rev-vdW-DF2": {"bonded": "O to 2 Ir", "bonded_on_the_clean_face": "O to 2 Ir", "bonds_to_the_slab_Å": {"O1–Ir(s)": [1.92, 1.93]}, "bader_charge_e": -0.76, "work_function_eV": {"the_layer_alone": 4.23, "with_it": 4.3}, "wavenumbers_cm-1": "159 410 562", "to_the_nearest_spectators_Å": ["O1–O(l) 4.49", "O1–O(l) 4.64", "O1–H(l) 4.79"], "structure_Å": "O1 0.00 0.00 1.32; Ir(s) -0.51 1.31 0.02; Ir(s) 0.04 -1.41 0.01; O(l) 0.50 -4.40 2.04; O(l) 3.07 3.48 1.31; H(l) -3.20 -3.54 1.76"}, "notes": ["Some of the clean face's values are from a cell of another width."], "run_times": ["a search for a fragment's layers with the learned potential PET-MAD (260 atoms): 10,130 s on 16 vCPUs (AMD EPYC).", "anneals by molecular dynamics, and relaxations with a learned potential, and not DFT (162 atoms): 131 s on one shared H100.", "relaxations with a learned potential, and not DFT, 2 runs (162 to 163 atoms): 2 to 3 s each on one shared H100.", "rev-vdW-DF2 relaxation of a slab in our DFT code, 9 runs (162 to 163 atoms): 894 to 2,217 s each on 16 vCPUs (AMD EPYC, Intel Xeon).", "rev-vdW-DF2 single point on a slab in our DFT code, with a search for lower electronic states, 4 runs (162 to 163 atoms): 196 to 1,807 s each on 16 vCPUs (AMD EPYC, Intel Xeon).", "a search for a fragment's poses with the learned potential PET-MAD (121 atoms): 61 s on 16 vCPUs (AMD EPYC).", "a search for a fragment's poses among spectators with the learned potential PET-MAD (163 atoms): 1,044 s on 16 vCPUs (Intel Xeon).", "r²SCAN+rVV10 single point on a slab in our DFT code, with a search for lower electronic states, 2 runs (162 to 163 atoms): 352 to 373 s each on 16 vCPUs (AMD EPYC).", "optB88-vdW single point on a slab in our DFT code, with a search for lower electronic states, 2 runs (162 to 163 atoms): 98 to 160 s each on 16 vCPUs (AMD EPYC).", "RPBE single point on a slab in our DFT code, with a search for lower electronic states, 2 runs (162 to 163 atoms): 88 to 90 s each on 16 vCPUs (AMD EPYC, Intel Xeon).", "rev-vdW-DF2 force constants of an adsorbate by finite differences in our DFT code (163 atoms): 450 s on 16 vCPUs (AMD EPYC)."]}